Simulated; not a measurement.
{"formula": "HfTa4Ir5", "space_group": "P4/mmm", "property": "plasma frequency and Fermi velocity", "method": {"name": "r²SCAN", "program": "The DFT code and BoltzTraP2 26.3.1", "known_error": "In our tests on 28 metals, its plasma frequencies missed the measured ones by 13% in the median and were mostly too high, most of all in the magnets Fe and FeSn, at 1.7 and 2.6 times the measured."}, "notes": ["BoltzTraP2 interpolated the bands from 338 irreducible k-points. The sums over the Fermi surface are at 300 K, without spin–orbit coupling. The plasma frequency is Drude's, unscreened. All electrons are taken to have one mean free path λ, which isn't calculated. Correlations that make electrons heavier are left out."], "structure": {"cell": {"a": 2.903, "c": 19.085}, "sites": [["Hf", "1a", 0, 0, 0], ["Ta", "2g", 0, 0, 0.2006], ["Ta", "2g", 0, 0, 0.4003], ["Ir", "1d", 0.5, 0.5, 0.5], ["Ir", "2h", 0.5, 0.5, 0.1028], ["Ir", "2h", 0.5, 0.5, 0.3001]], "relaxed_in": "r²SCAN", "starting_structure": "a calculated one from the Alexandria database"}, "values": {"plasma_frequency_eV": 6.75, "rms_fermi_velocity_1e5_m_per_s": 6.35, "resistivity_times_mean_free_path_1e-16_ohm_m2": 7.4, "lowest_plasma_frequency_eV": 6.29, "highest_plasma_frequency_eV": 6.97, "resistivity_times_mean_free_path_along_best_axis_1e-16_ohm_m2": 6.69, "resistivity_times_mean_free_path_along_worst_axis_1e-16_ohm_m2": 9.37}, "ground_state": {"method": "r²SCAN", "program": "dft", "energy_above_hull_meV_per_atom": 51, "magnetic_order": "none"}, "notes_on_the_results": {"notes": ["The plasma frequency is 6.97 eV in the ab plane and 6.29 along c, with a root mean square of 6.75. On their own k-mesh, these sums have 0.69 states per eV and atom at the Fermi level.", "The resistivity times λ is 6.69 × 10⁻¹⁶ Ω m² in the ab plane and 9.37 along c, with a harmonic mean of 7.40."]}, "run_times": {"this_property": ["r²SCAN single point with band energies (10 atoms, 288 k-points, bands at 63 k-points): 33 s on 4 vCPUs (Intel Xeon).", "r²SCAN single point with band energies, 4 runs (10 atoms, 288 k-points): from 12 s (bands at 320 k-points) to 31 s (bands at 338 k-points) on 16 vCPUs, summing to 78 s.", "BoltzTraP2, band interpolation and Boltzmann transport, 3 runs (10 atoms, 15 bands): from 23 s (63 irreducible k-points) to 28 s (338 irreducible k-points) on 4 vCPUs (AMD EPYC), summing to 78 s.", "Together these used 28 vCPU-minutes."]}}